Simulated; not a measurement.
{"film": "amorphous In–Ga–Zn oxide (In:Ga:Zn = 3:1:1)", "defect": "one F in place of an O", "series": "F atoms in place of O in amorphous In–Ga–Zn oxide (In:Ga:Zn = 3:1:1), from site to site", "method": "Plane-wave PAW DFT in our DFT code, at the one k-point (¼, ¼, ¼) and at the film's own fixed lattice. r²SCAN found the structures, with the middle of a smooth cutoff at 330 eV in the searches and then at 540 eV. HSE06, DD-PBE0 and HISS are single points at those structures, at 510 eV. DD-PBE0 has 1/ε∞ = 0.26 of exact exchange, by the film's calculated ε∞, and HISS is a double range-separated hybrid. An even number of electrons was relaxed without spin, and then tested for a lower magnetic state in r²SCAN, but not in the hybrids. \"HSE06, relaxed\" is no single point, but has each structure converged again in HSE06. At each charge DFT relaxed starting structures about the site. Where a first round of those gave a form of the wanted sort, with an even number of electrons, a learned potential proposed more. The lowest form of that sort was taken, which needn't be the lowest in the cell. Where hops were searched, it then settled, step by step, into any lower minimum that it reaches with its charge kept, either over less than 0.2 eV or, if that minimum is no hop away, by a way no higher than its lowest hop. The film wasn't annealed about it. At +1 it's the ion F⁻ at the chosen O's site, or within 2.5 Å of it. At −1, r²SCAN searched for a form that traps two further electrons on metals, of which one lies within 4.2 Å of that site or of the ion. Where there is none, or the level (+1/−1) lies over the conduction edge, it's a shallow donor as far as this search shows, and any such trap is at most metastable. Its starts had the ion at or beside its site, so that form and level are for an ion that has had no time to diffuse away. Parting into a neutral vacancy and a distant ion is often lower, and is estimated apart, where both were calculated. That adds the vacancy's formation energy to that of the added ion that is its cell's lowest in r²SCAN, with no interaction or barrier. Charge 0 wasn't searched, since all three traps of one electron that we tested gave it to the band in a larger cell. A formation energy has the Fermi level at the same method's conduction edge, counts F from ½F₂ and O from ½O₂ at rest, and has Kumagai and Oba's correction for a charge's images. A level (q/q′) is the Fermi level at which those charges' lowest forms tie. Unless they say otherwise, levels are counted from the same method's conduction edge in the perfect cell, with its atoms at rest, so a positive one is in the band. The valence edge is that cell's highest filled level, and a level under it means that the holes would rather be in the band. Two charges' forms may lie at different places, and what is calculated from both then includes the energy of that move. The edges are from a 2×2×2 mesh through Γ. Electrons that spread over more than a quarter of the atoms are the band's, and give no value. Atoms' charges and spins, lengths and harmonic wavenumbers are r²SCAN's, the last with all but the defect's own atoms held. A free energy adds the ideal gases, those atoms' modes and an O₂'s spin states, less the chosen O's three modes for each O of the film that those atoms include or replace, and no other change in the film's vibrations or edges. To see whether the glass itself had relaxed, each of r²SCAN's forms was undone and relaxed, which can miss a gain. A form one hop away wasn't, and may include one. It's the end of a hop that was recorded, and others may end lower. In, Ga and Zn count as bonded to O, F or N within 2.65, 2.35 and 2.5 Å, and to Cl within 0.35 more. Two anions are bonded within 2.1 Å, or 2.3 with Cl. A metal's count of O leaves out an added O₂. Its bond to O is broken or made if it passes that length by 0.15 Å on both sides. Coordinates are in Å from the middle of the defect's anions, or from the O that has most of a lone hole, as are a form's distances to the chosen site and to other forms. The film's change leaves out any atom that is added or taken out, with its bonds.", "film's_making": "The film is modelled by 8 cubic, periodic and stoichiometric cells of 168 atoms, with no surface and no hydrogen of their own. A learned potential cooled each from a melt, at 10 K/ps from 1,900 to 700 K, at no pressure. r²SCAN relaxed the cells to zero pressure, though a cube keeps a shear stress of about 1 GPa, and aged them: it put a vacancy (neutral, and +2) or a proton at each O, or a hydride beside each metal atom, relaxed, undid that and relaxed again, and kept any form that was over 0.04 eV lower with no O–O or metal–metal bond. A wider search can still find lower ones. A sputtered or ALD film isn't made so, and its structure may differ.", "known_errors": "At 30 sites of ten such defects in three compositions, r²SCAN's search was repeated with up to twice the starts and other random shakes. Of their 55 forms, 51 kept their energy within 0.05 eV. The other four differed by 0.3 to 0.5 eV (20 to 35% of r²SCAN's mean gap), two each way, so a search can miss a lower form. The two that fell were among the five traps beside F or Cl, so the level (+1/−1) may well be too high, there by 0.15 eV. In cells four times as large, relaxed again in r²SCAN at the lower cutoff and with no new search, 55 formation energies moved by 0.13 eV, and 39 levels by 0.12 (root mean squares; both about 9% of that gap). Those of charged added O, of two holes and of two trapped electrons moved by up to 0.5. At the same structures, 16 r²SCAN levels differed in VASP by 0.04 eV, and 47 formation energies by 0.08 (root mean squares; 3 and 6% of that gap). From each method's conduction edge, 27 two-electron levels of added O, and of N, F or Cl in an O's place, lay on average 0.60 eV higher in r²SCAN than in the RPA with G₀W₀'s edge, and 0.42 higher in HSE06 (20 and 14% of G₀W₀'s gap). DD-PBE0's and HISS's differed from the RPA's by 2 and 4% of it (root mean squares).", "lab_check": "No energy or level of this defect in an amorphous film was compared with a measurement, so those and their trends with composition are unchecked. In crystals, the enthalpies of making ZnF₂ and GaF₃ from their metals' oxides and F₂, with O₂ given off, were compared with measured ones, at 298 K and with r²SCAN's harmonic modes. HSE06's were 2.5% off (0.05 eV for each F; a root mean square), within our bar of 0.2 eV, r²SCAN's and DD-PBE0's 3%, and HISS's 6%. In crystalline In₂O₃ and ZnO, r²SCAN's search found no form that traps further electrons. That agrees with measured films of In₂O₃ and (Mg,Zn)O, in which F is a shallow donor, though most of their F gives no carrier. HSE06's gap of amorphous InGaZnO₄ is 21% under measured ones, and DD-PBE0's and HISS's are 8 to 9% over.", "cell": {"atoms": "In42 Ga14 Zn14 O98", "side_Å": 12.97, "film's_density_g/cm³": 6.27}, "site": "cell 8, site 148 (InGa2), an O that was chosen at random, apart from its cell's others", "that_O_in_the_perfect_film": {"its_metals_(and_how_many_O_each_has)": "Ga at 1.85 Å (5 O), Ga at 1.95 Å (6 O), In at 2.16 Å (5 O)", "Bader_charge_e": -1.3, "electron's_potential_energy_over_the_mean_at_O_eV": 0.75, "atoms_within_3.5_Å_of_it_xyz": "O 0.00 0.00 0.00; Ga -1.16 1.21 0.79; Ga -0.64 -0.01 -1.84; In 1.52 -1.38 0.66; O -2.14 -1.01 -1.19; O -1.37 2.05 -1.03; O 1.04 1.03 -2.39; O -1.05 0.63 2.67; O 2.98 0.14 0.25; O 0.27 -3.01 0.02; O 0.22 -1.71 -2.51; O 1.38 2.79 0.20; O -3.10 0.78 1.02; O 1.82 -1.03 2.68; In 2.96 -0.03 -1.84"}, "cell's_gap_eV": {"r²SCAN": 0.95, "HSE06": 2.0, "DD-PBE0": 2.79, "HISS": 2.9, "HSE06, relaxed": 2.06}, "calculated_static_permittivity_in_the_correction": 13.9, "charges": [{"charge": "+1", "starting_structures": "26", "it_is": "a fluoride ion", "its_anions": [{"atom": "F", "its_metals_(and_how_many_O_each_has)": "Ga at 1.92 Å (4 O), Ga at 2.25 Å (5 O), In at 2.57 Å (5 O)", "Bader_charge_e": -0.79}], "from_the_chosen_site_Å": 0.16, "film's_change": {"furthest_move": "In by 0.51 Å", "move_over_0.5_Å": "1 In", "bonds_made": "1 In–O"}, "atoms_within_3.5_Å_xyz": "F 0.00 0.00 0.00; Ga -1.31 1.25 0.64; Ga -0.73 0.06 -2.12; In 1.78 -1.74 0.65; O -2.08 -0.92 -1.25; O -1.35 1.87 -1.21; O -1.12 0.65 2.46; O 2.85 0.05 0.11; O 0.95 1.02 -2.53; O 0.25 -2.99 -0.14; O 1.30 2.75 0.09; O 0.16 -1.66 -2.68; O 1.79 -1.06 2.59; O -3.21 0.78 0.87; In 2.86 -0.10 -1.97", "its_own_atoms'_wavenumbers_cm⁻¹": [374, 246, 214], "formation_energy_eV": {"r²SCAN": -2.22, "HSE06": -2.07, "DD-PBE0": -1.74, "HISS": -1.75, "HSE06, relaxed": -2.06}, "of_which_the_images'_correction_in_r²SCAN_eV": 0.1, "to_add_for_a_free_energy_eV": {"against": "1 bar of F₂ and 0.2 bar of O₂", "100 °C": -0.07, "400 °C": -0.13}}, {"charge": "−1", "starting_structures": "41, of which 31 shared their charge with a band, or had no bond to hold it", "it_is": "a fluoride ion, with two electrons trapped near it", "its_anions": [{"atom": "F", "its_metals_(and_how_many_O_each_has)": "Ga at 1.89 Å (4 O), Ga at 2.07 Å (5 O)", "Bader_charge_e": -0.78}], "trapped_electrons": {"of_the_highest_filled_level": "In with 4 O has 24% (and gains 0.73 e), In with 5 O has 12% (and gains 0.31 e)", "closest_of_those_metals": "In–In at 3.15 Å, against 3.68 in the perfect film"}, "from_the_chosen_site_Å": 0.13, "film's_change": {"furthest_move": "O by 2.45 Å", "move_over_0.5_Å": "2 O and 2 In", "bonds_broken": "1 In–O", "bonds_made": "3 In–O"}, "atoms_within_3.5_Å_xyz": "F 0.00 0.00 0.00; Ga -1.32 1.13 0.75; Ga -0.65 -0.03 -1.96; O -1.33 1.86 -1.06; O -2.05 -1.01 -1.15; O 2.73 0.09 0.21; O -1.10 0.39 2.51; O 1.02 0.95 -2.41; In 2.17 -1.81 1.03; O 0.44 -2.98 0.07; O 0.25 -1.72 -2.51; O 1.48 2.72 0.15; O -3.18 0.64 0.99; O -1.20 2.87 1.46; In 0.91 -0.04 3.31; In 2.93 -0.20 -1.80; In 0.48 3.05 -1.60", "its_own_atoms'_wavenumbers_cm⁻¹": [424, 304, 229], "trapped_electrons'_Kohn–Sham_level_from_the_conduction_edge_eV": {"r²SCAN": -0.07, "HSE06": -0.52, "DD-PBE0": -1.22, "HISS": -0.94, "HSE06, relaxed": -0.63}, "formation_energy_eV": {"r²SCAN": 1.07, "HSE06": 1.04, "DD-PBE0": 0.72, "HISS": 0.96, "HSE06, relaxed": 0.99}, "of_which_the_images'_correction_in_r²SCAN_eV": 0.06, "to_add_for_a_free_energy_eV": {"against": "1 bar of F₂ and 0.2 bar of O₂", "100 °C": -0.06}}], "between_the_charges'_forms_in_r²SCAN_Å": {"+1 and −1": 0.2}, "levels_from_the_conduction_edge_eV": {"(+1/−1)": {"r²SCAN": 1.64, "HSE06": 1.55, "DD-PBE0": 1.23, "HISS": 1.36, "HSE06, relaxed": 1.52}}, "stablest_of_these_charges_at_the_conduction_edge,_before_any_hop": {"r²SCAN": "+1", "HSE06": "+1", "DD-PBE0": "+1", "HISS": "+1", "HSE06, relaxed": "+1"}, "those_methods_agree_on_it": true, "formation_energy_of_this_site's_bare_vacancy,_before_any_settling_elsewhere,_by_charge_eV": {"+2": {"r²SCAN": 1.12, "HSE06": 1.14, "DD-PBE0": 1.83, "HISS": 1.98, "HSE06, relaxed": 1.19}, "0": {"r²SCAN": 3.75, "HSE06": 3.54, "DD-PBE0": 3.58, "HISS": 4.03, "HSE06, relaxed": 3.52}}, "energy_of_filling_it_from_½F₂,_with_electrons_at_the_conduction_edge_eV": {"from charge 0 to +1": {"r²SCAN": -5.97, "HSE06": -5.61, "DD-PBE0": -5.32, "HISS": -5.78, "HSE06, relaxed": -5.58}, "from charge +2 to +1": {"r²SCAN": -3.34, "HSE06": -3.21, "DD-PBE0": -3.57, "HISS": -3.74, "HSE06, relaxed": -3.25}}, "if_it_parts_into_that_vacancy_and_a_distant_ion": {"added_ions_compared_in_this_cell": 2, "formation_energy_of_the_lowest_at_−1_eV": {"r²SCAN": -3.1, "HSE06": -3.02, "DD-PBE0": -3.39, "HISS": -3.71, "HSE06, relaxed": -3.05}, "its_sum_with_the_neutral_vacancy's_eV": {"r²SCAN": 0.65, "HSE06": 0.52, "DD-PBE0": 0.19, "HISS": 0.32, "HSE06, relaxed": 0.47}, "that_sum_over_the_searched_form_at_−1_eV": {"r²SCAN": -0.42, "HSE06": -0.52, "DD-PBE0": -0.53, "HISS": -0.64, "HSE06, relaxed": -0.52}, "level_(+1/−1)_with_that_sum,_from_the_conduction_edge_eV": {"r²SCAN": 1.43, "HSE06": 1.29, "DD-PBE0": 0.96, "HISS": 1.04, "HSE06, relaxed": 1.26}, "note": "The bare vacancy is shallow in r²SCAN, so the band may take its electrons."}, "repeats": [{"method": "r²SCAN in VASP 6.6.1, with its usual PAW potentials (In_d, Ga_d, Zn, O and F), at 600 eV and at the same k-point and structures. Where a filled level lies within 0.5 eV of the conduction edge, the lower of a singlet and a triplet is taken. A charged cell's PBEsol start warns of BRMIX, as it begins from neutral atoms. The gases, the alignment, the gap and the edge are VASP's own, the last two from a run at Γ alone.", "cell's_gap_eV": 0.92, "formation_energy_by_charge_eV": {"+1": -2.17, "−1": 1.09}, "level_(+1/−1)_from_the_conduction_edge_eV": 1.63}], "notes": ["At charge −1, in r²SCAN, the highest filled level lies over the conduction edge or within 0.3 eV of it, so in a larger cell the band may take its electrons.", "In r²SCAN, HSE06, DD-PBE0, HISS and relaxed HSE06 it's a shallow donor here, unless the ion can leave its site behind, and this form at −1 is at most metastable."], "note_on_the_runs": "A run of rough relaxations has up to four, with the time of all and the steps of the longest.", "run_times": ["rough r²SCAN relaxations of a search, in our DFT code, 28 runs (168 atoms): 140 to 3,747 s each on 4 vCPUs (AMD EPYC, Intel Xeon).", "relaxations with a learned potential, and not DFT (168 atoms): 6 s on one shared H100.", "r²SCAN relaxation and single point, in our DFT code, 3 runs (168 atoms): 248 to 386 s each on 8 vCPUs (AMD EPYC, Intel Xeon).", "single points in HSE06, DD-PBE0, HISS, with the search for lower states, in our DFT code, 2 runs (168 atoms): 804 to 1,072 s each on 16 vCPUs (AMD EPYC, Intel Xeon).", "HSE06 relaxation and single point, in our DFT code, 2 runs (168 atoms): 393 to 661 s each on 16 vCPUs (AMD EPYC, Intel Xeon).", "r²SCAN force constants by finite differences, in our DFT code, 3 runs (168 atoms): 306 to 708 s each on 8 vCPUs (AMD EPYC, Intel Xeon).", "the molecule F₂ in each method, with its modes, in our DFT code (2 atoms): 148 s on 8 vCPUs (AMD EPYC).", "the molecule O₂ in each method, in our DFT code (2 atoms): 46 s on one H200.", "rough r²SCAN relaxations of a search, in our DFT code (168 atoms): 62 s on 8 vCPUs (AMD EPYC).", "single points in HSE06, DD-PBE0, HISS, with the search for lower states, in our DFT code (168 atoms): 39 s on one H200.", "HSE06 relaxation and single point, in our DFT code (168 atoms): 23 s on one H200.", "single points in r²SCAN, HSE06, DD-PBE0, HISS, with the search for lower states, in our DFT code (168 atoms): 119 s on one H200.", "single points in HSE06, with the search for lower states, in our DFT code (168 atoms): 42 s on one H200."]}